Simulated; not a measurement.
{"formula": "CdS", "space_group": "F-43m", "property": "a dopant's or impurity's charge states, levels and formation energy", "of": {"defect": "Bi on Cd's site"}, "series": ["Guests on Cd's site in CdS (F-43m)", "Bi on Cd's site in different crystals"], "results": {"r²SCAN": {"method": {"name": "r²SCAN supercell at one k-point, searched from several starting structures in PBEsol, corrected for its size, and set against HSE06's band edges, with the energies of the states that are stable or nearly so from a larger supercell of 128 atoms", "program": "VASP 6.6.1 for the supercells and the alignment of the band edges, and our DFT code for the host's permittivities, gap in HSE06 and competing phases, with our own scripts for the search, the relaxations and the size correction", "known_error": "As it's run here, against 16 measured levels of s and p elements on a site (12 in Si or Ge), this method was 0.09 eV off on average, or 7% of the gap (34% at worst), where guessing mid-gap is 31% off. That passed our mark. It gave no value for 2 more. The tests of the method as it's run here weren't blind: the calculation, and our rules for which values count, were refined after results on those cases had been seen, though nothing was fitted to them. Formation energies were checked only for 8 interstitial 3d metals in Si, and were 0.43 eV (16%) from measured ones on average, and mostly too low.", "formation_energies": "They are VASP's, all raised by 0.01 eV, which is our DFT code's difference from it on single points at a charge of +1, each with its own elements. That is because VASP's PAW files here are lighter."}, "values": {"host_band_gap_in_HSE06_eV": 2.11, "stable_charges": [1, 0], "further_charges_may_be_stable": true, "transition_levels": [{"charges": "+1/0", "rests_on": "the carrier's orbital in the distorted cell without it, which avoids self-interaction", "above_valence_band_eV": 2.04, "below_conduction_band_eV": 0.07, "kind": "electron localised at the defect"}], "formation_energy_with_fermi_level_at_valence_band_top_eV": {"+2": -0.66, "+1": -0.7, "0": 1.34}, "formation_energy_with_fermi_level_in_mid_gap_eV": 0.36, "growth_for_these_energies": {"favours_the_defect": "most", "chemical_potentials_from_elements_at_0_K_eV": {"Bi": 0.0, "Cd": -0.91}, "in_equilibrium_with": ["elemental Bi", "solid Bi₂S₃ from the Materials Project"]}, "unpaired_electrons": {"+1": 0, "0": 1}}, "bader_charges": {"method": "Bader's partition of r²SCAN's density in our DFT code, on VASP's structures and spins, in units of e. They are usually much smaller than formal charges.", "by_the_cell's_charge": {"+1": {"guest": 1.33, "atom_that_it_replaces": 0.94, "nearest_neighbours": [{"element": "S", "count": 4, "mean_charge": -0.91, "in_the_perfect_crystal": -0.94}]}}}, "second_code": {"method": "Our DFT code repeated the stable states in r²SCAN as single points on VASP's structures and spins, with its own PAW files and its own energies of the elements. It then searched each for a lower electronic state, with the spin free and the atoms held. The structures, the band edges, any change in a larger supercell and any hydrogen-like estimate are taken from the first calculation, so those aren't checked. For a localised carrier only the closed shell at its structure was repeated, since its energy is taken from that.", "levels_above_valence_band": {"(+1/0)": {"VASP_eV": 2.04, "dft_eV": 2.05, "difference_as_percent_of_the_gap": 0.5}}, "formation_energy_from_the_elements_in_mid_gap": {"VASP_eV": 1.25, "dft_eV": 1.26, "difference_as_percent": 0.8}, "search_by_charge": {"+1": "It found no state more than 0.05 eV lower."}}}, "HSE06": {"method": {"name": "HSE06 supercell at one k-point, with the atoms relaxed from where r²SCAN left them after a search in PBEsol, and corrected for its size, with r²SCAN's changes of energy in a larger supercell of 128 atoms", "program": "Our DFT code, after the semilocal runs in VASP 6.6.1, with our own scripts for the search, the relaxations and the size correction", "known_error": "As it's run here, against 18 measured levels of s and p elements on a site (13 in Si or Ge), this method was 0.08 eV off on average, or 9% of the gap (36% at worst), and mostly too high, where guessing mid-gap is 32% off. That passed our mark. The tests of the method as it's run here weren't blind: the calculation, and our rules for which values count, were refined after results on those cases had been seen, though nothing was fitted to them."}, "values": {"host_band_gap_eV": 2.11, "stable_charges": [1, 0], "further_charges_may_be_stable": true, "transition_levels": [{"charges": "+1/0", "rests_on": "a hydrogen-like model with r²SCAN's band mass", "above_valence_band_eV": 2.08, "below_conduction_band_eV": 0.03, "kind": "shallow donor"}]}}, "DD-RSH-CAM": {"method": {"name": "DD-RSH-CAM supercell at one k-point, with the atoms relaxed from where r²SCAN left them after a search in PBEsol, and corrected for its size, with r²SCAN's changes of energy in a larger supercell of 128 atoms", "program": "Our DFT code, after the semilocal runs in VASP 6.6.1, with our own scripts for the search, the relaxations and the size correction", "known_error": "As it's run here, against 16 measured levels of s and p elements on a site (13 in Si or Ge), this method was 0.10 eV off on average, or 10% of the gap (42% at worst), and mostly too high, where guessing mid-gap is 31% off. That passed our mark. It gave no value for 2 more. The tests of the method as it's run here weren't blind: the calculation, and our rules for which values count, were refined after results on those cases had been seen, though nothing was fitted to them."}, "values": {"host_band_gap_eV": 2.68, "stable_charges": [2, 1, 0], "further_charges_may_be_stable": true, "transition_levels": [{"charges": "+2/+1", "above_valence_band_eV": 0.36, "below_conduction_band_eV": 2.32}, {"charges": "+1/0", "rests_on": "a hydrogen-like model with r²SCAN's band mass", "above_valence_band_eV": 2.65, "below_conduction_band_eV": 0.03, "kind": "shallow donor"}], "capture_of_a_carrier": {"charge_before": 2, "captures": "electron", "zero_phonon_line_eV": 2.32, "relaxation_energy_eV": 0.43, "mean_phonon_energy_meV": 35, "huang_rhys_factor": 12.3, "classical_barrier_to_nonradiative_capture_eV": 2.07, "emission_peak_if_radiative_eV": 1.89, "emission_width_at_300_K_eV": 0.38}}}}, "agreement": "The functionals r²SCAN, HSE06 and DD-RSH-CAM agree that this defect can turn positive (a donor level), but not on its charges: in r²SCAN and HSE06 it is stable at a charge of +1 and 0; in DD-RSH-CAM at +2, +1 and 0. A level counts here however deep it is, and needn't dope the crystal. Further charges may be stable in each. The one level that can be compared is (+1/0): r²SCAN, HSE06 and DD-RSH-CAM put it 97%, 99% and 99% of the way up their gaps, and differ by 2% of the gap. In HSE06 and DD-RSH-CAM it is taken as shallow, with a hydrogen-like model's depth. These results aren't independent: the hybrids start from r²SCAN's structures and spins, or from each other's, and try no other charge, and r²SCAN takes HSE06's band edges.", "formation_energy_from_the_elements_in_mid_gap": {"about": "The guest comes from its element at 0 K, and any atom that it replaces returns to its own, so no compound limits their chemical potentials. The Fermi level is in the middle of HSE06's gap, and each method has its own lowest charge there. The elements have r²SCAN's structures and magnetic orders in each method, but for weak moments and moves worth under 0.05 eV, and any change that r²SCAN found in a larger supercell is added in each. Unless it's noted otherwise, the r²SCAN and rev-vdW-DF2 values are VASP's, shifted by our DFT code's difference from it on single points in r²SCAN. The HSE06 value comes from the same code and supercells as its levels, with no dispersion forces. The rev-vdW-DF2 value comes from single points in VASP on r²SCAN's structures and spins, at each charge within 0.5 eV of the lowest in r²SCAN. HSE06's and rev-vdW-DF2's formation energies haven't been checked against measurements.", "r²SCAN": {"program": "VASP, shifted towards our DFT code", "charge": 1, "energy_eV": 1.26}, "HSE06": {"program": "our DFT code", "charge": 1, "energy_eV": 1.34, "by_charge_with_fermi_level_at_valence_band_top_eV": {"+1": 0.28}}, "rev-vdW-DF2": {"program": "VASP, shifted towards our DFT code", "charge": 1, "energy_eV": 0.98}, "agreement": {"on_the_sign": "they agree", "spread_eV": 0.36, "spread_as_percent_of_the_mean_size": 30}}, "explaining_quantities": {"about": "These are for the first supercell, and the charges that came out stable, except those whose energy is only an estimate. Each functional relaxes from the last one's structure, and stops once it's predicted to gain under 8 meV more (16 in r²SCAN, after its first step), so distances may be a few hundredths of an Å off its own minimum, or still the last one's. One k-point can split bonds that should be equal, by as much as 6% for a soft centre in a narrow gap, and so a splitting of that size doesn't show a real distortion. A guest's move off its site may be false too. Orbitals are Kohn–Sham ones at the supercell's one k-point, which misses the band edges, and count from that functional's own valence-band top with no correction for the cell's charge, so they aren't transition levels. The nearest atoms needn't all be bonded.", "host_band_edges_on_r²SCAN's_structure_with_the_mean_potentials_aligned": {"r²SCAN": {"valence_band_top_eV": 0.0, "conduction_band_bottom_eV": 1.53}, "HSE06": {"valence_band_top_eV": -0.39, "conduction_band_bottom_eV": 1.72}}, "host_static_permittivity_in_r²SCAN_principal_values": [9.1, 9.1, 9.1], "r²SCAN": {"moments_and_shares": "within VASP's atomic spheres", "nearest_atoms_of_the_replaced_atom_Å": {"S": [2.54, 2.54, 2.55, 2.55]}, "by_charge": {"+1": {"no_atom_moved_in_this_functional": true, "nearest_atoms_Å": {"S": [2.67, 2.68, 2.71, 2.72]}, "guest_off_its_site_Å": 0.09, "largest_move_of_a_host_atom_Å": 0.22, "the_cell's_moment_μB": 0, "highest_filled_orbital": {"eV": -0.05, "percent_on_the_guest": 13}, "lowest_empty_orbital": {"eV": 2.41, "percent_on_the_guest": 8}}, "0": {"nearest_atoms_Å": {"S": [2.67, 2.71, 2.71, 3.12]}, "guest_off_its_site_Å": 0.73, "largest_move_of_a_host_atom_Å": 0.36, "percent_of_the_trapped_carrier_on_the_guest": 60}}}, "HSE06": {"moments_and_shares": "Hirshfeld's and Voronoi's, in our DFT code", "nearest_atoms_of_the_replaced_atom_Å": {"S": [2.54, 2.54, 2.55, 2.55]}, "by_charge": {"+1": {"nearest_atoms_Å": {"S": [2.66, 2.66, 2.7, 2.7]}, "guest_off_its_site_Å": 0.09, "largest_move_of_a_host_atom_Å": 0.21, "the_cell's_moment_μB": 0, "highest_filled_orbital": {"eV": 0.11, "percent_on_the_guest": 11}, "lowest_empty_orbital": {"eV": 3.02, "percent_on_the_guest": 6}}}}, "DD-RSH-CAM": {"moments_and_shares": "Hirshfeld's and Voronoi's, in our DFT code", "nearest_atoms_of_the_replaced_atom_Å": {"S": [2.54, 2.54, 2.55, 2.55]}, "by_charge": {"+2": {"nearest_atoms_Å": {"S": [2.58, 2.59, 2.59, 2.59]}, "guest_off_its_site_Å": 0.04, "largest_move_of_a_host_atom_Å": 0.13, "the_cell's_moment_μB": 1, "moment_on_the_guest_μB": 0.06, "highest_filled_orbital": {"eV": -0.09, "percent_on_the_guest": 13}, "lowest_empty_orbital": {"eV": 1.44, "percent_on_the_guest": 14}}, "+1": {"nearest_atoms_Å": {"S": [2.65, 2.66, 2.69, 2.7]}, "guest_off_its_site_Å": 0.1, "largest_move_of_a_host_atom_Å": 0.21, "the_cell's_moment_μB": 0, "highest_filled_orbital": {"eV": 0.24, "percent_on_the_guest": 12}, "lowest_empty_orbital": {"eV": 3.63, "percent_on_the_guest": 7}}}}}, "structure": {"host": {"relaxed_in": "r²SCAN", "relaxed_by": "our DFT code", "cell": {"a": 5.878}, "sites": [["Cd", "4a", 0, 0, 0], ["S", "4c", 0.25, 0.25, 0.25]], "starting_structure": "a measured one from the Crystallography Open Database"}, "defect_in_r²SCAN": {"supercell_vectors_Å": [[-8.816, 0.0, 8.816], [0.0, 8.816, 8.816], [-8.816, 8.816, 0.0]], "the_16_nearest_atoms_from_the_guest_by_charge_Å": {"+1": [["S", -1.51, 1.6, -1.52], ["S", 1.51, 1.63, 1.5], ["S", 1.59, -1.48, -1.63], ["S", -1.63, -1.49, 1.59], ["Cd", 0.0, -2.9, 2.97], ["Cd", 2.99, -2.9, -0.02], ["Cd", 2.96, 0.06, 2.95], ["Cd", -3.01, -2.91, -0.04], ["Cd", -0.03, -2.9, -3.02], ["Cd", -2.98, 0.05, -2.99], ["Cd", -3.02, 0.14, 2.99], ["Cd", 3.0, 0.14, -3.03], ["Cd", -0.06, 3.08, 2.96], ["Cd", 2.97, 3.07, -0.07], ["Cd", 0.05, 3.06, -2.99], ["Cd", -2.99, 3.07, 0.04]], "0": [["S", 1.19, 2.08, 1.18], ["S", -2.08, -1.15, 1.31], ["S", 1.31, -1.15, -2.07], ["S", -1.75, 1.9, -1.75], ["Cd", -0.38, -2.5, 2.63], ["Cd", 2.65, -2.51, -0.38], ["Cd", 2.6, 0.5, 2.59], ["S", 1.09, -3.9, 1.08], ["Cd", -0.39, -2.48, -3.39], ["Cd", -3.39, -2.48, -0.4], ["S", 1.08, -0.97, 4.03], ["S", 4.03, -0.97, 1.08], ["Cd", -3.4, 0.56, 2.61], ["Cd", 2.62, 0.56, -3.4], ["Cd", -0.44, 3.48, 2.57], ["Cd", 2.57, 3.48, -0.44]]}}}, "notes": {"on all the methods": ["Charges from +3 to +1 were calculated, and 0 only with a trapped electron, in a supercell of 54 atoms whose images lie 12.5 Å apart. There, at one mean-value k-point, away from Γ, VASP relaxed 26 defect structures with PBEsol, and then, with r²SCAN, the best at each charge that the defect held. A relaxation stops, often at its first step in the second functional, once it is predicted to gain under 4 meV more in the first or 8 meV in the second (16 after its first step), and that gain is counted. One that runs out of steps may have up to 50 meV left. The size correction (after Kumagai and Oba) uses a static permittivity of 9.1. Of the structures in PBEsol, 16 began from random distortions, at charges of +2 and +1. Where PBEsol left other forms near the best there, the lowest few were relaxed in r²SCAN too. That stage found no clearly lower state that is counted.", "Spin–orbit coupling is left out, and could move a level in the 6p shell of Bi by half an eV or more, though hardly one in its 6s shell. No run was made at a negative charge, since the search stops where PBEsol shows no level of the defect's own for more electrons, so such a state isn't ruled out.", "Only the nearest neighbours are listed, so longer bonds may be left out.", "Every value leaves out spin–orbit coupling, which in r²SCAN narrows the host's gap by 0.02 eV (1%).", "The host was relaxed with its symmetry kept. On a coarser k-mesh that both codes took, VASP's gap with the supercell's PAW files differs from our DFT code's in HSE06 by −0.006 eV (−0.3%), and in DD-RSH-CAM by +0.008 eV (+0.3%).", "DD-RSH-CAM's share of exact exchange comes from the electronic permittivity in r²SCAN, and wasn't made self-consistent. Fitted to the screening in the random-phase approximation on r²SCAN's bands, its inverse range is 1.23 Å⁻¹.", "The search can still miss a lower structure. In 91 settled defects of a random sample, twelve further random starting structures at each charge that they held lowered the least energy at some Fermi level by over 0.1 eV in 11, in r²SCAN's first supercell. The median of those falls was 0.4 eV (17% of the gap), and the largest 1.9 eV. Counting unstable charges too, 27 of 424 states fell by over 0.1 eV. This record's values include no such further random structures.", "To scale any error here, 0.1 eV is 4.7% of this crystal's gap in HSE06. The tests and other runs of ours that the methods' notes cite mostly used earlier builds of the programs."], "on r²SCAN": ["Aligned by the mean electrostatic potential, HSE06's valence-band top lies 0.39 eV below r²SCAN's, and its conduction-band bottom 0.19 eV above r²SCAN's, whose gap is 1.53 eV with the supercell's settings. Unless it is said below, a deep level stays put while those edges move, so its depth changes by that edge's shift.", "With r²SCAN, VASP also relaxed the states that are stable or nearly so in a larger supercell, of 128 atoms whose images lie 16.6 Å apart, and corrected them likewise. That changed their energies by −0.02 eV at +2, 0.00 eV at +1 and +0.01 eV at 0 with the electron trapped. The results include those changes, while the structures are the first cell's. Any other charge takes the change of the nearest one that was repeated without a trapped carrier. Counting from the valence-band top, the first cell alone gave (+1/0) at 2.04 eV.", "At the level (+1/0) the electron is localised on a single Bi (one with 4 S neighbours). Its energy is taken from the orbital that it fills, in the distorted cell with that orbital empty, since r²SCAN would spread it out, and moves with the conduction-band bottom from r²SCAN to HSE06. It isn't known whether the defect can turn negative, since no starting structure put a second electron into the first one's distortion.", "At a charge of +1, it has 4 S at 2.67 to 2.72 Å, where Cd had 4 S at 2.55 Å. At a charge of 0 the defect has the localised electron. 60% of its orbital is on one Bi, with 14% on one S nearby. The Bi's 4 bonds to S, of 2.67 to 2.72 Å, change by between −0.01 and +0.45 Å. The Bi moves 0.57 Å relative to those neighbours.", "These further numbers aren't settled. The distortion that traps the electron costs 0.76 eV, so that its light would peak at 1.28 eV.", "With the Fermi level less than 0.70 eV above the valence-band top its energy is below zero, so it would form until it had pushed the Fermi level back.", "The chemical potentials rest on energies at 0 K in r²SCAN, by our DFT code, of the elements, the host and any competing phases, each relaxed within its symmetry and searched for lower magnetic states in small cells. Those phases were picked from lists of known and predicted crystals by earlier calculations and learned potentials' estimates, so one may have been missed. Unmeasured cells that seem to be only the host with a little of the guest weren't counted."], "on HSE06": ["Our DFT code then relaxed the perfect cell and three of the defect's structures in HSE06, on the same lattice. The perfect cell's atoms hardly moved. The valence-band top is the perfect cell's highest level, moved by HSE06's step from its k-point to the true top, and the gap of 2.1 eV is HSE06's by our DFT code.", "At each structure's end our DFT code searched for a lower electronic state, with the net spin free. The atoms were held in that search, so it can miss a state that is lower only once they have moved. For the states that count it found none more than 0.03 eV lower.", "With r²SCAN, VASP also relaxed the states that are stable or nearly so in a larger supercell, of 128 atoms whose images lie 16.6 Å apart, and corrected them likewise. That changed their energies by −0.02 eV at +2, 0.00 eV at +1 and +0.01 eV at 0. HSE06 wasn't run in that cell, and its energies at those charges are given the same changes. Any other charge takes the change of the nearest one that was repeated without a trapped carrier. Where its own electron is spread and not trapped, that state takes the change of the one without it.", "As the Fermi level rises through the gap, the defect's charge goes from +1 to 0. (+1/0) is shallow: no deeper state of its electron was found, and a hydrogen-like model with a calculated band mass of 0.17 free-electron masses binds it by roughly 0.027 eV. No negative state was found to be stable in the gap (but no starting structure put a second electron into the first one's distortion).", "Counting from the valence-band top, the study from r²SCAN's energies, in the same gap, has (+1/0) at 2.04 eV. That study's energy at a charge of 0 isn't plain r²SCAN's, whose self-interaction tends to spread a carrier. The trapped electron's energy is taken from its orbital, as calculated in the same structure without that carrier.", "At a charge of +1, it has 4 S at 2.66 to 2.70 Å, where Cd had 4 S at 2.55 Å.", "The defect's own relaxation in HSE06 gained 0.01 eV at +2, 0.01 eV at +1 and 0.00 eV at 0.", "A shallow level's depth isn't the hybrid's own, since the model takes the mass and permittivity that the study in r²SCAN used."], "on DD-RSH-CAM": ["Our DFT code then relaxed the perfect cell and three of the defect's structures in DD-RSH-CAM, on the same lattice. The perfect cell's atoms hardly moved. The valence-band top is the perfect cell's highest level, moved by DD-RSH-CAM's step from its k-point to the true top, and the gap of 2.7 eV is DD-RSH-CAM's by our DFT code. DD-RSH-CAM's share of exact exchange falls from 100% at short range to 18% at long range, which is the inverse of the crystal's electronic permittivity, and is half way between at 0.4 Å.", "At each structure's end our DFT code searched for a lower electronic state, with the net spin free. The atoms were held in that search, so it can miss a state that is lower only once they have moved. For the states that count it found none more than 0.03 eV lower.", "With r²SCAN, VASP also relaxed the states that are stable or nearly so in a larger supercell, of 128 atoms whose images lie 16.6 Å apart, and corrected them likewise. That changed their energies by −0.02 eV at +2, 0.00 eV at +1 and +0.01 eV at 0. DD-RSH-CAM wasn't run in that cell, and its energies at those charges are given the same changes. Any other charge takes the change of the nearest one that was repeated without a trapped carrier. Where its own electron is spread and not trapped, that state takes the change of the one without it.", "As the Fermi level rises through the gap, the defect's charge goes from +2 to +1, then 0. (+2/+1) lies 0.36 eV above the valence-band top and 2.32 eV below the conduction-band bottom. (+1/0) is shallow: no deeper state of its electron was found, and a hydrogen-like model with a calculated band mass of 0.17 free-electron masses binds it by roughly 0.027 eV. No negative state was found to be stable in the gap (but no starting structure put a second electron into the first one's distortion).", "Counting from the valence-band top, the study from r²SCAN's energies, in HSE06's gap of 2.1 eV, has (+1/0) at 2.04 eV. That puts (+1/0) 0.07 eV below HSE06's conduction-band bottom. That study's energy at a charge of 0 isn't plain r²SCAN's, whose self-interaction tends to spread a carrier. The trapped electron's energy is taken from its orbital, as calculated in the same structure without that carrier.", "At a charge of +2, with one unpaired electron and 79% of the atoms' spin on four S, it has 4 S at 2.59 Å, where Cd had 4 S at 2.55 Å. At a charge of +1, it has 4 S at 2.65 to 2.70 Å, where Cd had 4 S at 2.55 Å.", "The defect's own relaxation in DD-RSH-CAM gained 0.01 eV at +2, 0.01 eV at +1 and 0.00 eV at 0.", "At a charge of +2 the defect can capture an electron from the conduction-band bottom, which frees 2.32 eV. The atoms then move, by 2.4 amu^½ Å in mass-weighted distance, and give 0.43 eV to phonons, so the emission peaks at 1.89 eV. Of that relaxation, 0.11 eV is the correction for the cell's size, mostly for the ions' polarisation beyond it. The motion and its forces are only those within the cell. By the forces that set off that motion, the phonons' mean energy is 35 meV, and so the Huang–Rhys factor is 12. That makes the band 0.29 eV wide at half its height in the cold, and 0.38 eV at 300 K. The two states' parabolas cross 2.1 eV up, which is the classical barrier to capture without light. Any error in DD-RSH-CAM's gap passes into these energies. Stiff modes rule the phonons' mean energy, so the Huang–Rhys factor is a lower bound. This hybrid's light, as it's calculated here, wasn't checked against measurement.", "A shallow level's depth isn't the hybrid's own, since the model takes the mass and permittivity that the study in r²SCAN used."]}, "run_times": ["HSE06 single point, with a search for lower states, in our DFT code (54 atoms): 143 s on 8 vCPUs (AMD EPYC).", "HSE06 relaxation, with a search for lower states, in our DFT code, 4 runs (54 atoms): 67 to 1,472 s each on 8 vCPUs (AMD EPYC, Intel Xeon).", "HSE06 band edges of the host in our DFT code (2 atoms): 5 s on 16 vCPUs (AMD EPYC).", "DD-RSH-CAM single point, with a search for lower states, in our DFT code, 2 runs (54 atoms): 195 to 201 s each on 8 vCPUs (AMD EPYC, Intel Xeon).", "DD-RSH-CAM relaxation, with a search for lower states, in our DFT code, 4 runs (54 atoms): 152 to 630 s each on 8 vCPUs (AMD EPYC).", "DD-RSH-CAM band edges of the host in our DFT code (2 atoms): 7 s on 16 vCPUs (AMD EPYC).", "HSE06 single point of a reference in our DFT code, 2 runs (2 atoms): 16 to 17 s each on 8 vCPUs (AMD EPYC).", "r²SCAN single point, with a search for lower states, in our DFT code, 3 runs (54 atoms): 43 to 76 s each on 8 vCPUs (AMD EPYC).", "r²SCAN single point of a reference in our DFT code, 2 runs (2 atoms): 3 to 5 s each on 8 vCPUs (AMD EPYC)."]}